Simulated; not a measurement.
{"film": "amorphous In–Zn oxide (In:Zn = 5:1)", "defect": "one H in an oxygen vacancy", "method": "Plane-wave PAW DFT in VASP 6.6.1, with the potentials In_d, Ga_d_GW, Zn, O and H, at 450 eV, in a periodic amorphous cell of about 72 metal atoms, made self-consistent at the one k-point (¼, ¼, ¼). Each run begins with a rough one in PBEsol, which in a charged cell gives a BRMIX warning, as it starts from neutral atoms. Every run is a single point at a structure that r²SCAN relaxed in our DFT code, in a cell that a learned potential had quenched. A defect's structure is a minimum from a search about one site. It needn't be the lowest there, nor its charge the stable one. The cell has one defect for about 100 O, and a uniform background cancels any charge. Its O are matched to the perfect film's by the least movement, which also names any vacant site, and a distance from the defect is from the nearest of that site and its H. r²SCAN and LAK are meta-GGAs, and HSE06 is a screened hybrid. A quadrupole coupling, as NMR sees it, is C_Q = eQV_zz/h, where V_zz is the largest principal value in size of the electric field gradient at the nucleus, with the atoms at rest and no spin. η is that tensor's asymmetry, from 0 to 1, and near 1 the sign of C_Q means little. Q is 2.85783 for ²H, −25.58 for ¹⁷O, 772 for ¹¹⁵In, 107 for ⁷¹Ga and 122 for ⁶⁷Zn, in mb (Pyykkö, Mol. Phys. 116, 1328, 2018), the last good to 8%. The cores are frozen, so their polarisation is left out. The atoms described are any H, any hydroxyl's O, the nearest metal to any H on metal and, where electrons are trapped, the nearby metal or pair of metals whose spheres gain most s electrons in r²SCAN. Beside an H, those must also match the metals that hold the electrons in our DFT code. If that leaves no O or no metal, the most changed one is added, which is that within 4 Å whose 1s level the defect moves most, up or down. In, Ga and Zn count as bonded to O within 2.65, 2.35 and 2.5 Å, and to H within 2.45, 2.2 and 2.25, and H to O within 1.3.", "film's_making": "The film is modelled by 7 cubic, periodic and stoichiometric cells of 174 atoms, with no surface and no hydrogen of their own. A learned potential cooled each from a melt, at 30 K/ps from 1,900 to 700 K, at no pressure. Most compositions were cooled more slowly, but those like this one then tend to crystallise. 1 more of this film's cells was dropped for beginning to crystallise. r²SCAN relaxed the cells to zero pressure, though a cube keeps a shear stress of about 1 GPa, and aged them: it put a vacancy (neutral, and +2) or a proton at each O, or a hydride beside each metal atom, relaxed, undid that and relaxed again, and kept any form that was over 0.04 eV lower with no O–O or metal–metal bond. A wider search can still find lower ones. A sputtered or ALD film isn't made so, and its structure may differ.", "known_errors": "Against PySCF's r²SCAN with all electrons in 11 small molecules, the gradients at In, Ga and Zn were on average 10 to 12% too small with the usual potentials, and 2 to 4% with semicore ones, which free the next s and p shells. With either they were about 4% too small at O, and 3% too large at H. In four cells of amorphous InGaZnO₄, semicore potentials raised In's by 10%, Ga's by 9% and Zn's by 4%. No value here is corrected for that. In five defects' cells with the usual potentials, a cutoff of 600 eV or four k-points moved an element's in r²SCAN by under 1% on average. No larger cell was tried, and no second code has repeated a film.", "lab_check": "Against seven measured couplings of Zn, Ga and O in crystalline oxides and hydroxides, r²SCAN's median miss was 20%, which misses our bar of 15%, LAK's 20% and HSE06's 18%. r²SCAN's were 20 to 26% too small at three Ga, 43% at the one Zn, and up to 17% too large at three O. With semicore potentials, which we tried afterwards, its median miss was 18%. We found none at In or H, or in a film.", "series": "Quadrupole couplings: single H atoms in oxygen vacancies in amorphous In–Zn oxide (In:Zn = 5:1)", "cell": {"name": "cell 1, site 140", "atoms_with_no_defect": "In60 Zn12 O102", "side_Å": 13.3, "film's_density_g/cm³": 6.63}, "charge": "+1", "hydrogen_is": "H on metal", "metals_about_the_vacant_site_in_the_perfect_film": "In3Zn", "atoms_within_4_Å_of_the_defect_or_described_below,_by_their_numbers_in_this_cell,_xyz_in_Å": "the vacant site: 0.25 0.27 0.16; H 173: 0.00 0.00 0.00; In 29: 0.66 -0.78 -1.52; In 37: -1.36 -1.66 0.87; Zn 67: 1.90 0.99 1.88; O 93: 0.15 -2.64 -0.36; O 98: -2.34 1.44 -0.36; O 104: 0.07 2.02 2.32; O 142: 1.98 0.91 -1.93; In 55: 1.53 2.58 -0.77; O 159: 2.82 -0.62 1.03; In 13: -1.87 1.89 1.55; O 157: 0.38 -1.98 2.26; O 83: -2.02 -0.10 2.26; O 152: -2.65 -1.64 -0.74; O 121: 2.98 1.95 0.52; In 0: 1.93 -2.54 0.85; O 163: -0.48 -1.28 -3.11; O 136: 2.63 -1.62 -1.42; O 134: -0.04 3.74 -0.24; O 127: -0.45 1.98 -2.89; In 11: 3.72 0.14 -0.78; In 54: -0.54 0.14 3.76; O 168: 1.65 0.29 3.69; In 43: -1.83 3.18 -1.34; In 5: -3.86 0.04 -1.01", "nuclei": [{"nucleus": "²H of atom 173", "is": "an H on metal", "neighbours_(and_how_many_O_each_metal_has)": "In at 1.83 Å (4 O), In at 2.31 Å (5 O); nearest O at 2.67 and 2.77 Å", "C_Q_MHz": {"r²SCAN": 0.04, "LAK": 0.041, "HSE06": 0.04}, "η": {"r²SCAN": 0.48, "LAK": 0.49, "HSE06": 0.5}}, {"nucleus": "¹⁷O of atom 121", "is": "the most changed O within 4 Å", "neighbours_(and_how_many_O_each_metal_has)": "Zn at 1.99 Å (4 O), In at 2.04 Å (4 O), In at 2.19 Å (6 O), In at 2.35 Å (6 O)", "from_the_defect_Å": 3.23, "in_the_perfect_film": "Zn at 2.05 Å (5 O), In at 2.12 Å (6 O), In at 2.20 Å (6 O), In at 2.28 Å (6 O)", "moved_from_there_Å": 0.18, "in_the_perfect_film_in_r²SCAN": {"C_Q_MHz": -2.98, "η": 0.57}, "C_Q_MHz": {"r²SCAN": -3.09, "LAK": -2.83, "HSE06": -3.28}, "η": {"r²SCAN": 0.85, "LAK": 0.88, "HSE06": 0.79}}, {"nucleus": "¹¹⁵In of atom 29", "is": "the nearest metal to an H on metal", "neighbours": "O at 2.01, 2.14, 2.19 and 2.25 Å; H at 1.83 Å; nearest metal In at 3.22 Å", "from_the_defect_Å": 1.83, "in_the_perfect_film": "O at 2.01, 2.13, 2.15, 2.15 and 2.20 Å; nearest metal In at 3.16 Å", "moved_from_there_Å": 0.1, "in_the_perfect_film_in_r²SCAN": {"C_Q_MHz": -192, "η": 0.4}, "C_Q_MHz": {"r²SCAN": 193, "LAK": 192, "HSE06": 201}, "η": {"r²SCAN": 0.94, "LAK": 0.95, "HSE06": 0.95}}], "other_atoms_within_4_Å": {"columns": "the atom (and its neighbours), its distance from the defect in Å, C_Q in MHz in the perfect film in r²SCAN, the same here in r²SCAN, LAK and HSE06, and η here in r²SCAN", "rows": ["In 37 (5 O and 1 H, was 6 O) 2.31 111 154 154 164 0.98", "Zn 67 (4 O, was 5 O) 2.49 -16.1 36.1 36.9 36.3 0.62", "O 93 (In4) 2.67 -2.94 -2.42 -2.27 -2.55 0.69", "O 98 (In3) 2.77 5.77 5.49 5.08 5.79 0.53", "O 104 (In3Zn) 2.78 3.53 4.04 3.81 4.19 0.23", "O 142 (In4) 2.79 0.74 -0.87 -0.84 -0.84 0.59", "In 55 (4 O, was 6 O) 2.79 -307 360 355 382 0.77", "O 159 (In3Zn) 2.85 -1.69 1.14 1.16 1.09 0.73", "In 13 (4 O) 3.01 310 289 285 306 0.37", "O 157 (In4) 3.03 2.86 2.35 2.15 2.54 0.55", "O 83 (In4) 3.03 1.19 1.22 1.18 1.25 0.81", "O 152 (In3) 3.20 5.19 5.04 4.62 5.33 0.51", "In 0 (6 O, was 5 O) 3.30 235 230 229 243 0.94", "O 163 (In3) 3.40 6.15 6.11 5.60 6.44 0.61", "O 136 (In4) 3.40 3.25 3.47 3.30 3.58 0.60", "O 134 (In3) 3.50 3.45 4.05 3.83 4.16 0.76", "O 127 (In4, was In5) 3.53 -1.80 -1.85 -1.76 -1.90 0.46", "In 11 (6 O) 3.60 -174 -202 -201 -215 0.92", "In 54 (5 O) 3.69 135 159 158 165 0.75", "O 168 (In2Zn2) 3.80 2.09 -3.04 -2.88 -3.24 0.71", "In 43 (6 O) 3.87 240 232 231 243 0.40", "In 5 (6 O) 3.99 -186 -193 -192 -203 0.22"]}, "run_times": ["r²SCAN ground state, with core levels and field gradients, in VASP, 2 runs (174 atoms): 441 to 740 s each on 16 vCPUs (AMD EPYC).", "LAK ground state, with core levels and field gradients, in VASP (174 atoms): 1,091 s on 16 vCPUs (AMD EPYC).", "HSE06 ground state, with core levels and field gradients, in VASP (174 atoms): 2,665 s on 16 vCPUs (Intel Xeon)."]}